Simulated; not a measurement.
{"formula": "Sr3Mn2NbO9", "space_group": "P-3m1", "property": "effective masses", "method": {"name": "r²SCAN+U without spin–orbit coupling or phonons, as the bare bands' conductivity masses, averaged over each edge's carriers at 300 K", "program": "The DFT code and BoltzTraP2 26.3.1", "known_error": "We have no test on magnets, whose masses depend strongly on the functional and the U."}, "notes": ["A carrier's mass is the harmonic mean over directions.", "The distance to the next band is the least at one k-point, among the states within 0.1 eV of the edge.", "The masses are averaged over magnetic domains.", "The moments are held in their order, which a real crystal may have lost at 300 K. Another order, even of nearly the same energy, can halve or double a heavy mass.", "These masses can depend strongly on the U, and with the same U two codes differed by a quarter in one of our tests. Real carriers in such a crystal may hop as small polarons, which are left out.", "The remaining notes are on the crystal's structure and ground state.", "In our tests on oxides, the gap in r²SCAN with a U missed measured ones by 0.5 eV on average, and was about as often too wide as too narrow.", "r²SCAN+U can choose the wrong magnetic order, or give one to a crystal that really has none."], "caution": "Some of these results are doubtful; see the notes after them.", "values": {"electron_mass_mₑ": 0.88, "electron_masses_by_direction_mₑ": {"in the ab plane": 0.79, "along c": 1.1}, "electron_density_of_states_mass_mₑ": 2.6, "effective_density_of_conduction_states_at_300_K_per_cm3": 1.1e+20, "distance_to_the_next_conduction_band_of_its_spin_eV": 0.25, "hole_mass_mₑ": 0.46, "hole_masses_by_direction_mₑ": {"in the ab plane": 0.49, "along c": 0.4}, "hole_density_of_states_mass_mₑ": 1.3, "effective_density_of_valence_states_at_300_K_per_cm3": 3.9e+19, "distance_to_the_next_valence_band_of_its_spin_eV": 1.06}, "structure": {"cell": {"a": 5.526, "c": 6.791}, "sites": [["Sr", "1a", 0, 0, 0], ["Sr", "2d", "1/3", "2/3", 0.3204], ["Mn", "2d", "1/3", "2/3", 0.8411], ["Nb", "1b", 0, 0, 0.5], ["O", "3e", 0.5, 0, 0], ["O", "6i", 0.1678, 0.8322, 0.6684]], "relaxed_in": "r²SCAN+U (U = 1.7 eV on Mn)", "starting_structure": "a calculated one from the Alexandria database"}, "ground_state": {"method": "r²SCAN+U", "program": "dft", "energy_above_hull_meV_per_atom": 0, "magnetic_order": "antiferromagnetic"}, "notes_on_the_results": {"notes": ["The gap of these bands, 0.77 eV, is well under HSE06's, 1.65, but HSE06 can overstate the gaps of such compounds, so either may be the nearer.", "The magnetic cell is twice as large as the crystal's primitive cell. That folds the bands, so the next band can be the same one, brought from another wavevector.", "The remaining notes are on the crystal's structure and ground state.", "In its magnetic order, a distortion strains the crystal by up to 2.5% and shifts atoms by up to 0.06 Å, which is averaged out in the structure that is given."]}, "run_times": {"this_property": ["r²SCAN+U single point with band energies, 7 runs (30 atoms, 120 k-points, spin-polarised): from 20 s (bands at 1 k-point) to 88 s (bands at 265 k-points) on 16 vCPUs (AMD EPYC), summing to 7.7 min.", "BoltzTraP2, band interpolation and Boltzmann transport (30 atoms, 6 bands, 827 irreducible k-points): 22 s on 4 vCPUs (Intel Xeon).", "Together these used 2.1 vCPU-hours."]}}